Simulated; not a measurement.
{"formula": "CaZr2H7", "space_group": "I4mm", "property": "electric field gradients and quadrupole couplings", "method": {"name": "r²SCAN", "program": "dft", "known_error": "In our tests on 74 crystals, 83 quadrupole couplings of various elements lay typically 10% from the measured ones, and within 25% four times in five, though small ones can be far off."}, "notes": ["The gradients are for atoms at rest. Vzz is the tensor's principal value of largest size. A coupling is the size of eQVzz/h, for the isotope's tabulated quadrupole moment Q (Stone, IAEA, INDC(NDS)-0833, 2021). A site's number counts its element's sites in the structure's order.", "Our tests had no ²H."], "caution": "Some of these results are doubtful; see the notes after them.", "values": {"sites": {"Ca": {"Vzz_1e21_V_per_m2": -1.55, "asymmetry": 0.0, "Vzz_axis": "along c", "isotope": "43Ca", "quadrupole_coupling_size_MHz": 1.52, "highest_NQR_line_MHz": 0.327}, "Zr1": {"Vzz_1e21_V_per_m2": 2.66, "asymmetry": 0.0, "isotope": "91Zr", "quadrupole_coupling_size_MHz": 11.3, "highest_NQR_line_MHz": 3.4}, "Zr2": {"Vzz_1e21_V_per_m2": 0.65, "asymmetry": 0.0, "isotope": "91Zr", "quadrupole_coupling_size_MHz": 2.79, "highest_NQR_line_MHz": 0.836}, "H1": {"Vzz_1e21_V_per_m2": 0.09, "asymmetry": 0.0, "isotope": "2H", "quadrupole_coupling_size_MHz": 0.0062, "highest_NQR_line_MHz": 0.0046}, "H2": {"Vzz_1e21_V_per_m2": 0.6, "asymmetry": 0.67, "isotope": "2H", "quadrupole_coupling_size_MHz": 0.042, "highest_NQR_line_MHz": 0.038}, "H3": {"Vzz_1e21_V_per_m2": -0.08, "asymmetry": 0.6, "isotope": "2H", "quadrupole_coupling_size_MHz": 0.0053, "highest_NQR_line_MHz": 0.0047}, "H4": {"Vzz_1e21_V_per_m2": -0.36, "asymmetry": 0.93, "isotope": "2H", "quadrupole_coupling_size_MHz": 0.025, "highest_NQR_line_MHz": 0.024}}}, "structure": {"cell": {"a": 3.437, "c": 15.404}, "sites": [["Ca", "2a", 0, 0, 0], ["Zr", "2a", 0, 0, 0.3246], ["Zr", "2a", 0, 0, 0.6659], ["H", "2a", 0, 0, 0.5279], ["H", "4b", 0, 0.5, 0.1023], ["H", "4b", 0, 0.5, 0.2474], ["H", "4b", 0, 0.5, 0.3997]], "relaxed_in": "r²SCAN", "starting_structure": "a guess, made by putting other elements into another crystal's structure, and relaxing or resizing it with learned potentials"}, "ground_state": {"method": "r²SCAN", "program": "dft", "energy_above_hull_meV_per_atom": 0, "magnetic_order": "none"}, "notes_on_the_results": {"notes": ["At Zr1, Zr2, H1, H2, H3 and H4, a coarser mesh of k-points may change the gradient by up to a quarter, or by 0.04 × 10²¹ V/m² where it is small.", "Where the asymmetry is near 1, Vzz's sign and axis say little."]}, "run_times": {"this_property": ["r²SCAN single point with electric field gradients, 2 runs (10 atoms): 3 s (2,352 k-points) and 14 s (4,608 k-points) on 16 vCPUs."]}}